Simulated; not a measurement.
{"reaction": "WF6(thf) → WF6 + THF", "what": "Loss of thf from hexafluoro(tetrahydrofuran)tungsten as a neutral molecule, in the gas", "ligands": {"thf": "tetrahydrofuran"}, "about": "Each species is calculated as one uncharged molecule in vacuum, in its lowest form found, whatever its form in a real solid, liquid or vapour. Molecules are chosen to fill series, and some have never been made.", "series": ["Loss of L from WF6L as a neutral molecule, in the gas"], "method": {"program": "The DFT code, in Gaussian basis sets, with all electrons and scalar relativity (X2C).", "structures": "Shapes, conformers and spins were searched with the learned potential OrbMol-v2. The lowest few of each spin were then relaxed in PBE0-D3(BJ), which also gave the harmonic vibrations. That used x2c-TZVPPall on C and H, and the energies' basis on other atoms.", "energies": "Single points on those structures, each with a search for lower electronic states, in x2c-TZVPPall (quadruple zeta from K on) with added diffuse functions, and with no counterpoise correction. Open shells are unrestricted, and so is a singlet where that lowers it. Each species has the spin that is lowest in ωB97M-V, which is the main method. ωB97M(2) is a double hybrid.", "CCSD(T)": "On restricted Hartree–Fock orbitals, in x2c-TZVPPall, plus MP2's change on going to x2c-QZVPPall with added diffuse functions. Hf to Hg instead have cc-pwCVTZ-PP and cc-pwCVQZ-PP, with core potentials. The valence is correlated, with any shells just under it, and the rest is frozen. It isn't extrapolated to a complete basis.", "thermal_terms": "An ideal gas at 1 bar, of rigid rotors with PBE0-D3(BJ)'s unscaled harmonic vibrations. The entropy of modes under about 100 cm⁻¹ is damped by Grimme's formula. Only one conformer counts, so entropies and free energies of floppy molecules are rough. All the methods share these terms, and the spin–orbit shift.", "charges_and_bond_orders": "Intrinsic charges and spin populations come from the DFT code's own form of intrinsic atomic orbitals, and bond orders are Wiberg–Mayer indices in similar orbitals.", "spin_orbit_coupling": "Its shift is that of self-consistent two-component PBE0, in a triple-zeta basis with spin–orbit core potentials on heavy atoms. A light degenerate radical has its first-order lowering instead, and a free F, Cl or Br atom has its hydride's shift plus that lowering (an atom's from the DFT code's built-in PBE atom)."}, "check_against_measurements": "On 25 measured binding enthalpies of neutral ligands (mostly CO on transition metals, and amines and ethers on group 13), ωB97M-V is off by a mean of 13 kJ/mol (12%), and misses the marks that were set beforehand. Its changes between like molecules are 52% off, and 23 of the 27 clear ones have the right sign. The other methods' mean errors are PBE0-D3(BJ) 14% (a miss), r²SCAN-D4 17% (a miss), ωB97M(2) 27% (a miss), CCSD(T) 9.9% on 18. CCSD(T)'s leaves out 2 cases with a free Cu atom or opposed spins, withheld by a rule made after this check showed that such values can be far off.", "check_of_the_search": "Of 139 random reactions that were searched again, with 2.5 times the effort and other random starts, 0 of 263 species and 2 of 32 saddles came out over 4 kJ/mol lower. The largest fall in a barrier was 41 kJ/mol (13%). The reaction enthalpies moved by a mean of 0.1 kJ/mol (0.04%). That leaves out 1 whose repeat hadn't ended.", "products_less_reactants": {"enthalpy_at_298_K_kJ_per_mol": {"ωB97M-V": 24.7, "PBE0-D3(BJ)": 13.5, "r²SCAN-D4": 21.2, "ωB97M(2)": 22.9, "CCSD(T)": 17.6}, "agreement": "The 5 values agree on its sign. They span 11 kJ/mol, or 45% of ωB97M-V's.", "its_parts_kJ_per_mol": {"ωB97M-V electronic energy": 32.6, "spin–orbit shift": 0.4, "PBE0-D3(BJ) zero-point energy": -9.4, "heating to 298 K": 1.1}, "PBE0-D3(BJ)_entropy_at_298_K_J_per_mol_K": 170, "ωB97M-V_Gibbs_energy_at_1_bar_kJ_per_mol": {"298 K": -26, "500 K": -62, "700 K": -97}, "D3(BJ)_dispersion's_part_of_PBE0's_value_kJ_per_mol": 15.1}, "the_broken_bond_in_PBE0-D3(BJ)": {"ligand": "thf", "distances_Å": {"W–O": 2.253}, "bond_order": 0.32, "relaxed_force_constant_N_per_m": 82, "ligand's_intrinsic_charge_e": 0.21, "ligand's_Bader_charge_e": 0.14, "electronic_energy_to_part_the_unrelaxed_fragments_kJ_per_mol": 127, "their_relaxation_afterwards_kJ_per_mol": {"the rest": -101, "the ligand": -4}}, "ceilings_on_the_rate": {"method": "A rough ceiling, as no path was searched: the equilibrium constant, times the rate at which the two products would rejoin if every collision of hard spheres 5 Å across did so, and at most kT/h. A barrier to rejoining, a change of spin or the need to line up makes the real rate lower, perhaps by powers of ten. It's the forward rate alone, in the high-pressure limit, so a small molecule at a reactor's pressure can be far slower, and a surface far faster. The rates aren't checked against measurements, and an error of 10 kJ/mol changes one 8-fold at 300 °C. The methods share their entropies, whose error can be tenfold too, and isn't in the spread.", "200 °C": "In every method it's at the cap that kT/h sets, 10^13.0 per s, so the energies don't limit it.", "300 °C": "In every method it's at the cap that kT/h sets, 10^13.1 per s, so the energies don't limit it.", "400 °C": "In every method it's at the cap that kT/h sets, 10^13.1 per s, so the energies don't limit it."}, "species": [{"species": "WF6(thf)", "name": "hexafluoro(tetrahydrofuran)tungsten", "formula": "C4H8F6OW", "spin": "singlet", "starts_relaxed": {"by the learned potential": 40, "by DFT, until clearly higher": 4}, "in_PBE0-D3(BJ)": {"bonds_to_the_centre": [{"ligand": "F", "count": 6, "distances_Å": {"W–F": 1.858}, "bond_order": 0.76, "relaxed_force_constant_N_per_m": 396, "ligand's_intrinsic_charge_e": -0.45}, {"ligand": "thf", "count": 1, "distances_Å": {"W–O": 2.253}, "bond_order": 0.32, "relaxed_force_constant_N_per_m": 82, "ligand's_intrinsic_charge_e": 0.21}], "angles_degrees": {"F–W–F": [76, 79, 80, 81, 91, 127, 129, 147, 149], "F–W–O": [74, 75, 142]}, "centre's_charge_e": {"intrinsic": 2.46, "Bader": 3.52}, "dipole_moment_D": 6.33, "highest_filled_level_eV": -8.86, "orbital_gap_eV": 5.5, "zero_point_energy_kJ_per_mol": 354.8, "entropy_at_298_K_J_per_mol_K": 481, "strongest_harmonic_infrared_bands_[cm⁻¹,km/mol]": [[338, 83], [669, 340], [683, 236], [916, 119], [1085, 82]], "atoms_Å": "W 0.000 0.000 0.000; F -0.949 -0.002 1.597; F -0.316 1.819 -0.210; F 0.936 -1.326 0.905; F 0.018 -1.338 -1.276; F -1.731 -0.027 -0.650; F 1.531 0.465 -0.943; C 3.234 1.827 2.579; C 2.000 2.341 3.311; C 0.924 2.211 2.256; O 1.324 1.054 1.487; C 2.679 0.659 1.795; H 4.037 1.520 3.249; H 3.623 2.590 1.902; H 1.771 1.705 4.168; H 2.102 3.367 3.661; H -0.072 2.021 2.648; H 0.894 3.069 1.582; H 2.636 -0.258 2.385; H 3.190 0.463 0.855"}}, {"species": "WF6", "name": "tungsten hexafluoride", "formula": "F6W", "spin": "singlet", "starts_relaxed": {"by the learned potential": 16, "by DFT, until clearly higher": 3}, "in_PBE0-D3(BJ)": {"bonds_to_the_centre": [{"ligand": "F", "count": 6, "distances_Å": {"W–F": 1.831}, "bond_order": 0.82, "relaxed_force_constant_N_per_m": 517, "ligand's_intrinsic_charge_e": -0.41}], "angles_degrees": {"F–W–F": [90, 180]}, "centre's_charge_e": {"intrinsic": 2.49, "Bader": 3.57}, "dipole_moment_D": 0.0, "highest_filled_level_eV": -12.77, "orbital_gap_eV": 8.29, "zero_point_energy_kJ_per_mol": 38.1, "entropy_at_298_K_J_per_mol_K": 353, "strongest_harmonic_infrared_bands_[cm⁻¹,km/mol]": [[246, 103], [716, 837]], "atoms_Å": "W 0.000 0.000 0.000; F -1.248 -1.282 -0.390; F 1.213 -0.853 -1.074; F 1.245 1.285 0.390; F -1.214 0.851 1.075; F 0.573 -0.989 1.431; F -0.570 0.990 -1.431"}}, {"species": "THF", "name": "tetrahydrofuran", "formula": "C4H8O", "smiles": "C1CCOC1", "spin": "singlet"}], "run_times": ["search over shapes, conformers and spins, with the learned potential OrbMol-v2, 3 runs (7 to 20 atoms): 16 to 227 s each on 4 vCPUs (AMD EPYC).", "PBE0-D3(BJ) relaxations and vibrations, in the DFT code (20 atoms): 430 s on 16 vCPUs (AMD EPYC).", "single points in four functionals, with PBE0's charges and bond orders, in the DFT code (20 atoms): 134 s on 16 vCPUs (AMD EPYC).", "PBE0-D3(BJ) relaxations and vibrations, in the DFT code, 2 runs (7 to 13 atoms): 22 to 402 s each on 4 vCPUs (AMD EPYC).", "single points in four functionals, with PBE0's charges and bond orders, in the DFT code, 2 runs (7 to 13 atoms): 46 to 54 s each on 4 vCPUs (AMD EPYC).", "PBE0 single points without and with spin–orbit coupling, in the DFT code (20 atoms): 24 s on 8 vCPUs (AMD EPYC).", "CCSD(T) in a triple-zeta basis, and MP2 in a quadruple-zeta one, in the DFT code (20 atoms): 42 s on one H200.", "PBE0 single points without and with spin–orbit coupling, in the DFT code, 2 runs (7 to 13 atoms): 5 to 6 s each on 4 vCPUs (AMD EPYC).", "CCSD(T) in a triple-zeta basis, and MP2 in a quadruple-zeta one, in the DFT code, 2 runs (7 to 13 atoms): 18 to 54 s each on 16 vCPUs (AMD EPYC).", "PBE0-D3(BJ) single points of the two unrelaxed fragments, in the DFT code (7 atoms): 12 s on 8 vCPUs (AMD EPYC)."]}